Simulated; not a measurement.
{"formula": "Hf3N4", "space_group": "C2/m", "property": "band gap under pressure", "method": {"name": "r²SCAN, from cells of slightly less and more volume with the shape and atoms relaxed, at 0 K", "program": "dft", "known_error": "In our tests of r²SCAN on nine mostly stiff crystals without moments, the gap's dE/d ln V was on average 1.0 eV from the measured one and its dE/dP 7 meV per GPa, though a soft crystal's error per GPa can be many times that."}, "notes": ["The slopes leave out spin–orbit coupling, which can change them.", "The remaining notes are on the crystal's structure and ground state.", "The gap in r²SCAN is typically 20 to 30% too narrow, by our tests."], "structure": {"cell": {"a": 10.579, "b": 3.201, "c": 5.631, "beta": 105.48}, "sites": [["Hf", "2a", 0, 0, 0], ["Hf", "4i", 0.2272, 0, 0.7262], ["N", "4i", 0.1547, 0, 0.3401], ["N", "4i", 0.3799, 0, 0.1098]], "relaxed_in": "r²SCAN", "starting_structure": "a calculated one from the Open Quantum Materials Database"}, "values": {"gap_slope_with_pressure_meV_per_GPa": -19.9, "gap_slope_with_log_volume_eV": 4.13, "least_direct_gap_slope_with_log_volume_eV": 4.45, "hydrostatic_bulk_modulus_GPa": 207}, "measured": ["Measured on Hf3N4 (I-43d): bulk modulus 227 GPa (powder, compression measurements).", "Measured on Hf3N4 (cubic Th3P4 type, I-43d): bulk modulus 250 GPa (approximate, preliminary, pressure derivative fixed at 4)."], "ground_state": {"method": "r²SCAN", "program": "dft", "energy_above_hull_meV_per_atom": 0, "band_gap_eV": 1.3, "band_gap_with_spin_orbit_eV": 1.31, "magnetic_order": "none"}, "notes_on_the_results": {"notes": ["With 2% less and more volume (steps of 0.02 in ln V), and the shape and atoms relaxed, the pressure changes by +4.33 and −3.95 GPa, which is a bulk modulus of 207 GPa. Each 1% of volume changes a by 0.39%, b by 0.32% and c by 0.28%, and the angles too.", "The r²SCAN gap changes by −83 meV when squeezed and by +82 meV when stretched, so dE/d ln V is 4.13 eV and dE/dP is −19.9 meV per GPa.", "The least direct gap changes by −90 meV when squeezed and by +88 meV when stretched, so its dE/d ln V is 4.45 eV and its dE/dP is −21.5 meV per GPa."]}, "run_times": {"this_property": ["r²SCAN relaxation in a fixed cell, 7 runs (7 atoms, 432 k-points): from 7 s (1 step) to 14 s (5 steps) on 16 vCPUs (AMD EPYC), summing to 72 s.", "r²SCAN single point with band energies, 3 runs (7 atoms, 108 k-points): from 10 s (bands at 103 k-points) to 10 s (bands at 87 k-points) on 4 vCPUs (AMD EPYC), summing to 30 s.", "Together these used 21 vCPU-minutes."]}}